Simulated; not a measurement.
{"formula": "TiTa3Fe4", "space_group": "P4/mmm", "property": "optical response and colour of a metal", "method": {"name": "r²SCAN", "program": "dft", "known_error": "In our tests on 21 metals, its reflectance near 633 nm missed the measured one by 4 percentage points in the median, but by 19 to 28 in copper, TiN and AuAl₂, and in an earlier test by 38 in VN."}, "notes": ["The spectrum is that of independent particles, without local fields or spin–orbit coupling. The free electrons' damping isn't calculated, but taken as 0.1 eV. The transitions between bands are smeared by 0.1 eV, and their lifetimes, which would smooth peaks and dips, are left out.", "A reflectance is a flat surface's at normal incidence, and the colour is that of its mirror reflection in daylight. They and ε are means over polarisations. The film is free-standing and has that mean ε, and the sunlight is AM1.5G. The sphere is far smaller than the wavelength, and a value for a range is a mean over photon energy.", "These are the figures of the magnetic order that is given, and can change much with that order. The plasma energy and colour can be far off if the moments are false.", "The lowest plasmon is taken as the first energy at which ε₁ rises through zero with an ε₂ under 2, or under 5 if that zero is sharp. The strongest peak of energy loss can lie far higher. Over 8 eV ε₁ often grazes zero, so the plasmon can be many eV wide, and another zero could have counted. Its energy hasn't been tested against measurement.", "The remaining notes are on the crystal's structure and ground state.", "r²SCAN puts the magnetic metals Cr, Fe and Co too low in energy beside many of their compounds, so one that has been made can seem unstable, most of all where that element is among its competing phases.", "r²SCAN can give a metal moments that are too large, or that the real one lacks, and can choose the wrong order."], "structure": {"cell": {"a": 3.042, "c": 12.168}, "sites": [["Ti", "1a", 0, 0, 0], ["Ta", "1b", 0, 0, 0.5], ["Ta", "2g", 0, 0, 0.2464], ["Fe", "2h", 0.5, 0.5, 0.1229], ["Fe", "2h", 0.5, 0.5, 0.3733]], "relaxed_in": "r²SCAN", "starting_structure": "a calculated one from the Alexandria database"}, "values": {"unscreened_plasma_energy_of_free_electrons_eV": 4.48, "least_unscreened_plasma_energy_over_polarisations_eV": 3.63, "polarisation_of_plasmon_and_onset": "across c", "lowest_plasmon_eV": 20.94, "interband_onset_eV": null, "reflectance_percent": {"450 nm": 52, "550 nm": 52, "633 nm": 55, "650 nm": 55}, "permittivity_at_633_nm": {"ε1": 5.1, "ε2": 25}, "interband_ε2": {"0.5 eV": 40, "0.75 eV": 21, "1 eV": 23, "1.25 eV": 26, "1.5 eV": 26, "2 eV": 25, "3 eV": 21, "5 eV": 14}, "colour_CIELAB": {"L*": 78, "a*": 2, "b*": 0, "C*": 2}, "sunlight_absorbed_by_an_opaque_piece_percent": 43, "daylight_through_a_10_nm_film_percent": 19, "width_of_hyperbolic_range_eV": 0.0, "absorption_of_a_small_sphere_in_water_um2_per_um3": {"400 to 700 nm": 10, "700 to 1350 nm": 4.7}, "mean_interband_ε2_from_800_to_2500_nm": 25}, "ground_state": {"method": "r²SCAN", "program": "dft", "energy_above_hull_meV_per_atom": 42, "magnetic_order": "ferrimagnetic"}, "notes_on_the_results": {"notes": ["The free electrons' plasma energy is 4.48 eV (4.8 across c and 3.6 along c). The plasmon is given for light polarised across c, where the crystal conducts best. That polarisation's ε₁ first rises through zero at 0.96 eV, but with an ε₂ of 24 that is too damped to count as a plasmon. The lowest zero that is sharp, or has little loss, is the plasmon at 20.94 eV.", "Up to 8 eV, the mean ε₂ of the transitions between bands has a local peak of 27 at 1.4 eV. For light polarised across c, the ε₂ of the transitions between bands is already over 1 at 0.3 eV, the lowest energy that is looked at, so no onset is given. A clear window, in which it stays under 1 just above the plasmon, is looked for only where the plasmon lies under 5 eV.", "The absorption of a small sphere of it in water has no strong, clear peak between 0.5 and 5 eV, but rises to 39 μm² per μm³ by 5 eV. The sphere's plasmon needs ε₁ near −3.5 and a small ε₂."]}, "run_times": {"this_property": ["r²SCAN single point with independent-particle optics (8 atoms, 768 k-points, 192-point k-mesh for the optics, 139 bands, k·p interpolation between the k-points, spin-polarised): 1.7 min on 4 vCPUs (AMD EPYC)."]}}